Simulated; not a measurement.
{"material": "amorphous SiO₂/largely crystalline HfO₂ with an oxide layer of 75% Al and 25% Sn", "family": "dipole layers between amorphous silica and largely crystalline hafnia", "design": {"dopant": "Sn", "codopant": "Al", "share": 75}, "added_cations_1e14_per_cm2": {"Al": 5.44, "Sn": 1.81}, "method": "Learned potentials made this structure. NEP89 quenched the two films, and PET-MAD relaxed them, and then, with every mass set to 25 u, melted the middle of the stack at 5000 K, held it at 3200 K for 4.5 ps, cooled it to 1400 K in 9 ps and then to 100 K, and relaxed it. r²SCAN at 500 eV (PAW, Γ point, dipole correction) then relaxed it for up to 12 steps, towards 0.12 eV/Å. Atoms tagged 0 stayed where the potentials put them, and those tagged 2 moved as one body. The undoped stacks' and crystalline oxides' values were calculated beforehand in the DFT code, with the same PAW files. A threshold shift is the vacuum step of a blank, which is the same stack with a layer of HfO₂, less this stack's.", "check_against_measurements": "This method missed its check: for six elements, differences between mean shifts were 0.32 V off, where 0.25 was allowed and predicting no change gives 0.44. That supports a large change's direction, and not its size. The other quantities are unchecked. Measured with Al alone, in other stacks: +40 mV for each 10¹⁴/cm² (Suarez-Segovia et al., IEEE Electron Device Letters), and +0.12 V for 0.56 nm of its oxide (Zheng et al., IEEE Transactions on Electron Devices, 2022). No measured shift was compared for Sn.", "limits": "There is no silicon channel, gate metal or fixed charge, and the layer was put at the interface by hand. The potentials have no explicit long-range electrostatics. PET-MAD's energies favour large dipoles more than r²SCAN's do, so it probably exaggerates differences between layers. The slab's free faces can set its gap. The melt's height is fixed by an assumed volume for each oxide, which the added thickness mostly repeats.", "note": "This is one small glass. Its step scatters from glass to glass by 0.6 to 1.2 V, depending on the layer, so only the mean of many is a prediction. A state's shares are as the DFT code divides it among the atoms, and another division would give other shares.", "zero_of_the_shifts": "The blank only adds HfO₂ to HfO₂, which should shift nothing, yet its vacuum step lies 0.26 ± 0.05 V from that of the stack with no layer, for an unknown cause. So the zero of these shifts is unsure by about that much, and those from the blank were mostly more negative than the measured ones. This layer's mean shift is negative from the blank and positive from the stack with no layer, so the calculation doesn't show which way it moves a threshold.", "threshold_shift_of_all_cells_V": {"mean": -0.05, "standard_error": 0.076, "cells": 117, "mean_from_the_stack_with_no_layer": 0.253}, "r2SCAN": {"vacuum_step_hafnia_less_silica_eV": -2.937, "slab_gap_eV": 1.403, "highest_filled_state_shares": {"O": 0.96, "Si": 0.04, "Hf": 0.0, "Al": 0.0, "Sn": 0.0}, "lowest_empty_state_shares": {"O": 0.5, "Si": 0.0, "Hf": 0.06, "Al": 0.0, "Sn": 0.44}, "threshold_shift_V": 1.393, "largest_force_left_eV_per_angstrom": 0.33, "dopants": {"Al": {"effective_coordination_number": 4.24, "oxygen_bond_angstrom": 1.804, "share_of_its_oxygens_on_Si": 0.33, "share_of_its_oxygens_on_Hf": 0.71}, "Sn": {"effective_coordination_number": 4.39, "oxygen_bond_angstrom": 1.98, "share_of_its_oxygens_on_Si": 0.44, "share_of_its_oxygens_on_Hf": 0.44}}, "Si_O_Si_bridges": 38, "oxygens_on_one_Si": 20, "O_O_bonds": 0}, "structure_from_the_learned_potentials": {"cell_angstrom": [10.5, 10.5, 29.0], "elements": "O Si Si Si O O O Si O O O O O O O Si O O Si Si O O Si O O Si O O Si O Si O Si O Si O O O Si O O O O O Si Si O O O Si O O O O Si O O Si O O O O O Si O Si O Si Si Si O O O O O Hf O Hf O O Hf Hf Hf Hf Hf O O O Hf O O O O Hf O Hf O O O O O O O O O O O O O Hf O Hf Hf O Hf Hf O O O O Hf Hf O O O Hf O O Hf O Hf Hf Hf O O O Hf O O O O Hf O O Al Al O O Sn O O Al O O Al O O O Sn O O O Al O Al", "tags": "111010100110101011000100100011101000011111101111011010101000010100111010111121111111212121222221221212221222122122211111211122211122221122122121111111111111111111111", "positions_angstrom": [[0.112, 7.244, 13.5], [5.912, 9.403, 10.418], [3.004, 8.461, 10.962], [6.634, 8.382, 7.616], [4.615, 2.76, 15.515], [3.826, 2.789, 8.931], [9.186, 9.454, 13.246], [9.465, 2.589, 8.384], [0.504, 2.255, 7.92], [8.264, 7.016, 12.693], [1.839, 8.111, 9.84], [0.215, 10.23, 7.878], [4.323, 9.082, 10.189], [9.564, 5.928, 6.197], [6.248, 0.422, 10.868], [0.152, 10.073, 6.242], [9.951, 3.923, 11.846], [6.325, 3.053, 10.987], [8.408, 1.641, 5.948], [4.251, 2.934, 7.392], [5.741, 6.997, 7.618], [1.59, 2.581, 15.829], [5.97, 5.375, 7.539], [7.142, 5.053, 6.476], [6.451, 8.392, 11.526], [5.689, 0.572, 6.21], [8.088, 7.968, 7.073], [10.138, 7.206, 8.507], [9.559, 2.356, 11.587], [2.474, 9.566, 12.024], [5.918, 4.535, 10.515], [8.391, 1.663, 7.582], [3.338, 3.343, 10.377], [6.766, 9.087, 9.059], [2.854, 0.858, 6.255], [1.548, 0.157, 5.583], [4.211, 0.313, 5.54], [1.297, 0.774, 10.047], [0.366, 7.422, 9.953], [2.349, 7.706, 14.534], [4.296, 4.621, 10.636], [10.135, 0.756, 14.938], [1.773, 3.754, 10.493], [4.683, 4.481, 7.092], [9.525, 8.008, 12.582], [5.714, 3.849, 16.235], [5.796, 7.047, 13.62], [9.347, 2.253, 9.958], [3.076, 2.492, 6.33], [5.172, 1.099, 18.904], [0.469, 5.945, 10.56], [6.43, 4.784, 8.975], [9.971, 8.261, 11.03], [9.149, 4.119, 7.988], [6.7, 7.022, 12.326], [2.651, 0.53, 7.865], [3.317, 7.158, 11.838], [9.586, 7.378, 6.974], [9.504, 0.503, 5.549], [8.792, 3.213, 5.549], [6.974, 1.133, 5.359], [3.56, 2.153, 11.439], [6.045, 9.573, 6.704], [6.567, 1.69, 11.857], [5.433, 1.809, 7.246], [8.686, 4.574, 6.494], [7.657, 10.122, 15.336], [9.194, 9.956, 14.798], [0.847, 4.696, 11.485], [1.196, 0.878, 8.499], [5.701, 1.527, 13.197], [10.424, 8.464, 6.077], [10.439, 2.8, 17.807], [6.515, 5.704, 11.409], [1.21, 0.022, 19.088], [8.398, 6.845, 18.132], [10.256, 1.309, 21.826], [2.956, 4.459, 19.534], [4.914, 5.002, 19.646], [8.699, 5.154, 19.197], [1.713, 1.693, 17.906], [10.13, 3.768, 19.529], [6.149, 9.605, 16.421], [4.916, 6.83, 18.237], [6.756, 5.088, 23.214], [1.52, 2.741, 19.962], [5.007, 9.04, 23.579], [5.397, 10.272, 19.837], [5.007, 7.672, 22.109], [3.02, 6.207, 18.469], [3.251, 3.838, 21.629], [6.756, 6.556, 21.82], [10.259, 3.837, 21.632], [10.255, 5.086, 23.217], [3.254, 1.308, 21.823], [2.866, 4.204, 15.867], [5.003, 3.791, 23.579], [1.508, 9.037, 23.58], [2.877, 3.407, 17.846], [10.255, 6.556, 21.824], [4.852, 7.839, 20.016], [1.508, 3.79, 23.591], [1.505, 0.979, 23.641], [8.506, 0.983, 23.64], [2.696, 1.149, 13.843], [8.502, 6.235, 23.638], [6.763, 3.835, 21.631], [5.007, 0.981, 23.633], [5.38, 2.43, 19.813], [5.006, 2.422, 22.108], [6.763, 9.085, 21.626], [10.108, 9.393, 19.58], [1.505, 7.671, 22.106], [1.504, 6.233, 23.638], [8.506, 7.674, 22.106], [0.353, 7.14, 15.479], [6.561, 3.296, 17.483], [8.43, 10.322, 19.47], [1.686, 7.732, 16.967], [1.009, 5.338, 19.407], [10.256, 10.334, 23.212], [3.297, 9.496, 19.579], [3.536, 0.929, 18.727], [6.654, 5.857, 18.144], [3.257, 6.557, 21.824], [6.758, 10.337, 23.21], [10.258, 9.086, 21.625], [1.718, 8.093, 19.98], [6.765, 4.087, 19.334], [5.052, 7.569, 16.122], [1.505, 2.424, 22.115], [8.508, 2.426, 22.113], [3.255, 10.333, 23.21], [8.511, 3.791, 23.59], [6.84, 8.46, 18.029], [5.949, 0.721, 17.547], [3.255, 5.086, 23.215], [6.759, 1.308, 21.821], [8.293, 7.873, 20.055], [5.007, 6.233, 23.641], [8.509, 9.04, 23.582], [3.063, 8.865, 15.974], [3.255, 9.085, 21.624], [3.939, 8.831, 17.844], [2.702, 6.42, 13.277], [4.456, 1.308, 14.367], [1.149, 5.192, 15.87], [6.46, 4.766, 15.155], [2.061, 0.949, 11.843], [4.577, 10.233, 15.267], [8.164, 1.826, 12.233], [6.999, 9.25, 19.753], [3.701, 5.448, 14.425], [9.291, 6.118, 16.462], [5.291, 6.129, 14.976], [8.415, 2.789, 20.037], [10.217, 7.749, 18.456], [1.663, 5.07, 12.806], [9.877, 3.887, 15.86], [9.817, 8.798, 15.747], [0.262, 1.569, 12.349], [1.992, 0.105, 16.366], [1.378, 6.961, 18.599], [4.594, 4.997, 16.747], [1.337, 1.062, 14.995]]}, "structure_after_r2SCAN": {"cell_angstrom": [10.5, 10.5, 29.0], "elements": "O Si Si Si O O O Si O O O O O O O Si O O Si Si O O Si O O Si O O Si O Si O Si O Si O O O Si O O O O O Si Si O O O Si O O O O Si O O Si O O O O O Si O Si O Si Si Si O O O O O Hf O Hf O O Hf Hf Hf Hf Hf O O O Hf O O O O Hf O Hf O O O O O O O O O O O O O Hf O Hf Hf O Hf Hf O O O O Hf Hf O O O Hf O O Hf O Hf Hf Hf O O O Hf O O O O Hf O O Al Al O O Sn O O Al O O Al O O O Sn O O O Al O Al", "tags": "111010100110101011000100100011101000011111101111011010101000010100111010111121111111212121222221221212221222122122211111211122211122221122122121111111111111111111111", "positions_angstrom": [[0.146, 7.381, 13.326], [5.946, 9.556, 10.369], [3.07, 8.554, 10.885], [6.634, 8.382, 7.616], [4.61, 2.762, 15.32], [3.826, 2.789, 8.931], [9.075, 9.455, 13.127], [9.465, 2.589, 8.384], [0.504, 2.255, 7.92], [8.386, 7.033, 12.256], [1.941, 8.134, 9.761], [0.215, 10.23, 7.878], [4.346, 9.277, 10.161], [9.564, 5.928, 6.197], [6.325, 0.59, 10.731], [0.152, 10.073, 6.242], [10.028, 3.94, 11.901], [6.385, 3.226, 11.108], [8.408, 1.641, 5.948], [4.251, 2.934, 7.392], [5.741, 6.997, 7.618], [1.154, 2.867, 15.276], [5.97, 5.375, 7.539], [7.142, 5.053, 6.476], [6.43, 8.621, 11.578], [5.689, 0.572, 6.21], [8.088, 7.968, 7.073], [10.138, 7.206, 8.507], [9.627, 2.372, 11.61], [2.482, 9.602, 11.997], [5.898, 4.639, 10.504], [8.391, 1.663, 7.582], [3.34, 3.402, 10.332], [6.766, 9.087, 9.059], [2.854, 0.858, 6.255], [1.548, 0.157, 5.583], [4.211, 0.313, 5.54], [1.236, 0.796, 10.059], [0.441, 7.5, 9.878], [2.352, 7.722, 14.416], [4.273, 4.681, 10.605], [10.036, 0.575, 14.958], [1.774, 3.826, 10.476], [4.683, 4.481, 7.092], [9.563, 8.109, 12.359], [5.724, 3.827, 16.076], [6.183, 7.24, 13.685], [9.404, 2.294, 9.992], [3.076, 2.492, 6.33], [5.095, 1.083, 18.723], [0.511, 6.08, 10.652], [6.43, 4.784, 8.975], [10.111, 8.48, 10.89], [9.149, 4.119, 7.988], [6.784, 7.189, 12.206], [2.651, 0.53, 7.865], [3.459, 7.259, 11.754], [9.586, 7.378, 6.974], [9.504, 0.503, 5.549], [8.792, 3.213, 5.549], [6.974, 1.133, 5.359], [3.577, 2.24, 11.43], [6.045, 9.573, 6.704], [6.638, 1.778, 11.807], [5.433, 1.809, 7.246], [8.686, 4.574, 6.494], [7.533, 10.136, 15.211], [9.04, 9.846, 14.698], [0.875, 4.761, 11.479], [1.196, 0.878, 8.499], [5.755, 1.502, 13.125], [10.424, 8.464, 6.077], [10.314, 2.79, 17.599], [6.331, 5.912, 11.353], [1.095, 0.012, 18.909], [8.298, 6.854, 18.0], [10.176, 1.306, 21.639], [2.872, 4.395, 19.22], [4.81, 4.978, 19.391], [8.626, 5.156, 19.027], [1.662, 1.56, 17.755], [10.038, 3.768, 19.418], [6.06, 9.565, 16.279], [4.843, 6.809, 18.051], [6.676, 5.085, 23.028], [1.436, 2.743, 19.737], [4.928, 9.037, 23.392], [5.336, 10.269, 19.66], [4.928, 7.669, 21.922], [2.94, 6.205, 18.229], [3.172, 3.834, 21.442], [6.676, 6.553, 21.633], [10.18, 3.834, 21.445], [10.176, 5.083, 23.031], [3.174, 1.305, 21.637], [2.991, 4.193, 15.453], [4.923, 3.788, 23.393], [1.429, 9.034, 23.394], [2.69, 3.346, 17.48], [10.175, 6.553, 21.638], [4.744, 7.842, 19.809], [1.428, 3.787, 23.405], [1.425, 0.976, 23.454], [8.426, 0.98, 23.453], [2.698, 1.271, 13.772], [8.422, 6.232, 23.452], [6.683, 3.832, 21.445], [4.927, 0.978, 23.446], [5.278, 2.425, 19.612], [4.927, 2.419, 21.921], [6.684, 9.082, 21.439], [10.037, 9.324, 19.395], [1.425, 7.668, 21.919], [1.425, 6.23, 23.452], [8.427, 7.67, 21.92], [0.404, 7.214, 15.25], [6.552, 3.262, 17.322], [8.382, 10.282, 19.278], [1.571, 7.95, 16.803], [0.907, 5.288, 19.044], [10.176, 10.33, 23.025], [3.274, 9.431, 19.422], [3.45, 0.894, 18.571], [6.59, 5.826, 17.924], [3.178, 6.554, 21.637], [6.678, 10.334, 23.024], [10.178, 9.083, 21.438], [1.638, 8.072, 19.764], [6.687, 4.065, 19.157], [4.999, 7.538, 15.982], [1.425, 2.421, 21.928], [8.428, 2.423, 21.926], [3.175, 10.33, 23.024], [8.431, 3.788, 23.403], [6.764, 8.437, 17.883], [5.836, 0.713, 17.354], [3.175, 5.082, 23.029], [6.68, 1.304, 21.634], [8.214, 7.833, 19.842], [4.928, 6.23, 23.455], [8.43, 9.037, 23.395], [3.008, 8.981, 15.805], [3.175, 9.082, 21.437], [3.91, 8.873, 17.628], [2.785, 6.499, 13.118], [4.461, 1.29, 14.207], [1.361, 5.378, 15.839], [6.49, 4.772, 15.044], [2.122, 0.99, 11.751], [4.528, 10.222, 15.09], [8.226, 1.865, 12.253], [6.929, 9.266, 19.584], [3.865, 5.532, 14.197], [9.333, 5.82, 16.218], [5.434, 6.198, 14.797], [8.338, 2.778, 19.837], [10.132, 7.658, 18.244], [1.709, 5.13, 12.83], [10.345, 4.121, 16.139], [9.496, 8.551, 15.611], [0.346, 1.595, 12.482], [1.935, 0.359, 16.114], [1.323, 6.968, 18.366], [4.526, 4.905, 16.576], [1.115, 1.201, 14.633]]}, "run_times": ["melt and quench of 2 cells with the learned potential PET-MAD, 64 runs (165 atoms): 2,051 to 6,573 s each on 4 vCPUs (AMD EPYC, Intel Xeon).", "r²SCAN relaxation, 127 runs (165 atoms): 98 to 1,062 s each on 16 vCPUs (AMD EPYC, Intel Xeon).", "HSE06 single point, 3 runs (165 atoms): 389 to 684 s each on 16 vCPUs (AMD EPYC)."]}